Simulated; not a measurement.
{"formula": "La4NiAg3", "space_group": "P4/mmm", "property": "optical response and colour of a metal", "method": {"name": "r²SCAN", "program": "dft", "known_error": "In our tests on 21 metals, its reflectance near 633 nm missed the measured one by 4 percentage points in the median, but by 19 to 28 in copper, TiN and AuAl₂, and in an earlier test by 38 in VN."}, "notes": ["The spectrum is that of independent particles, without local fields or spin–orbit coupling. The free electrons' damping isn't calculated, but taken as 0.1 eV. The transitions between bands are smeared by 0.1 eV, and their lifetimes, which would smooth peaks and dips, are left out.", "A reflectance is a flat surface's at normal incidence, and the colour is that of its mirror reflection in daylight. They and ε are means over polarisations. The film is free-standing and has that mean ε, and the sunlight is AM1.5G. The sphere is far smaller than the wavelength, and a value for a range is a mean over photon energy. The dip is the lowest clear local minimum from 390 to 750 nm, and its place is only rough.", "r²SCAN puts the filled d bands of Ag too high, so any transitions from them begin too low, in a true metal by some tenths of an eV. r²SCAN misplaces the f levels of La, so the transitions from or to them are unreliable.", "The lowest plasmon is taken as the first energy at which ε₁ rises through zero with an ε₂ under 2, or under 5 if that zero is sharp. The strongest peak of energy loss can lie far higher. Over 8 eV ε₁ often grazes zero, so the plasmon can be many eV wide, and another zero could have counted. Its energy hasn't been tested against measurement."], "structure": {"cell": {"a": 3.699, "c": 15.302}, "sites": [["La", "2g", 0, 0, 0.1075], ["La", "2g", 0, 0, 0.3701], ["Ni", "1c", 0.5, 0.5, 0], ["Ag", "1d", 0.5, 0.5, 0.5], ["Ag", "2h", 0.5, 0.5, 0.242]], "relaxed_in": "r²SCAN", "starting_structure": "a calculated one from the Alexandria database"}, "values": {"unscreened_plasma_energy_of_free_electrons_eV": 4.46, "least_unscreened_plasma_energy_over_polarisations_eV": 4.2, "polarisation_of_plasmon_and_onset": "none, as they are those of the mean ε", "lowest_plasmon_eV": 10.88, "interband_onset_eV": null, "reflectance_percent": {"450 nm": 44, "550 nm": 53, "633 nm": 51, "650 nm": 52}, "permittivity_at_633_nm": {"ε1": -2.1, "ε2": 15}, "dip_in_reflectance": {"wavelength_nm": 580, "reflectance_percent": 50}, "interband_ε2": {"0.5 eV": 62, "0.75 eV": 25, "1 eV": 18, "1.25 eV": 16, "1.5 eV": 14, "2 eV": 14, "3 eV": 9.8, "5 eV": 5.9}, "plasmonic_quality_−ε1/ε2_at_633_nm": 0.15, "colour_CIELAB": {"L*": 77, "a*": -5, "b*": 7, "C*": 9}, "sunlight_absorbed_by_an_opaque_piece_percent": 42, "daylight_through_a_10_nm_film_percent": 31, "width_of_hyperbolic_range_eV": 0.0, "absorption_of_a_small_sphere_in_water_um2_per_um3": {"400 to 700 nm": 22, "700 to 1350 nm": 8.1}, "mean_interband_ε2_from_800_to_2500_nm": 23}, "ground_state": {"method": "r²SCAN", "program": "dft", "energy_above_hull_meV_per_atom": 38, "magnetic_order": "none"}, "notes_on_the_results": {"notes": ["The free electrons' plasma energy is 4.46 eV (4.6 across c and 4.2 along c). With the transitions between bands, the lowest plasmon lies at 10.88 eV, where the mean ε₁ rises through zero and ε₂, with the free electrons' part, is 0.57.", "The mean ε₂ of the transitions between bands is already over 1 at 0.3 eV, the lowest energy that is looked at, so no onset is given. A clear window, in which it stays under 1 just above the plasmon, is looked for only where the plasmon lies under 5 eV.", "At 633 nm, depending on the polarisation, it reflects 50% across c and 54% along c, a contrast of 4 points.", "The absorption of a small sphere of it in water has no strong, clear peak between 0.5 and 5 eV, but rises to 70 μm² per μm³ by 5 eV. The sphere's plasmon needs ε₁ near −3.5 and a small ε₂.", "From 5.22 eV to 5.73 eV, ε₁ is negative for one polarisation and positive for another, and that is the widest of several such stretches. But to count as hyperbolic it has to be larger in size than ε₂ in both, and no such range is 0.05 eV wide. Within that stretch it comes nearest at 5.41 eV, where ε is −0.61 + 6.4i across c and 0.53 + 5.7i along c."]}, "run_times": {"this_property": ["r²SCAN single point with independent-particle optics (8 atoms, 288 k-points, 174 bands, k·p interpolation between the k-points): 2.1 min on 4 vCPUs (AMD EPYC)."]}}